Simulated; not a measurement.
{"formula": "LiCeSbO", "space_group": "P4/nmm", "property": "band gap", "method": {"name": "HSE06, without phonons or spin–orbit coupling", "program": "dft", "known_error": "In our tests HSE06 left no gap in two magnets that are measured to have one of about 1 eV or more."}, "notes": ["The calculation keeps the crystal's symmetry, so it could miss a gap that needs orbitals or charges to order, or atoms to pair.", "The remaining notes are on the crystal's structure and ground state.", "r²SCAN leaves the 4f electron of trivalent Ce at the Fermi level, which can make an insulator a metal. A partly filled 4f shell has several states in r²SCAN, and a calculation can end in one that is up to 0.1 eV per atom above the lowest.", "r²SCAN can give a metal moments that are too large, or that the real one lacks, and can choose the wrong order."], "caution": "The crystal's structure or ground state is in some doubt; see the notes after the results.", "values": {"band_gap_eV": 0.0, "sizes_of_the_largest_moments_within_atomic_spheres_μB": {"Ce": 0.82}}, "structure": {"origin_choice": 2, "cell": {"a": 4.039, "c": 10.03}, "sites": [["Li", "2a", 0.75, 0.25, 0], ["Ce", "2c", 0.25, 0.25, 0.3808], ["Sb", "2c", 0.25, 0.25, 0.8073], ["O", "2b", 0.75, 0.25, 0.5]], "relaxed_in": "r²SCAN", "starting_structure": "a calculated one from the Alexandria database"}, "ground_state": {"method": "r²SCAN", "program": "dft", "energy_above_hull_meV_per_atom": 34, "band_gap_eV": 0.0, "band_gap_with_spin_orbit_eV": 0.0, "magnetic_order": "antiferromagnetic"}, "notes_on_the_results": {"notes": ["The remaining notes are on the crystal's structure and ground state.", "In its magnetic order, a distortion strains the crystal by up to 2.1% and shifts atoms by up to 0.07 Å, which is averaged out in the structure that is given."]}, "run_times": {"this_property": ["HSE06 single point with band energies, 2 runs (16 atoms, 72 k-points, bands at 8 k-points, spin-polarised): 15 to 21 min each on 32 vCPUs (Intel Xeon).", "PBEsol+U single point, 2 runs (16 atoms, 8 k-points, spin-polarised): 23 to 25 s each on 4 vCPUs (Intel Xeon).", "PBEsol+U search for the lowest filling of the orbitals (16 atoms, 8 k-points, spin-polarised, light settings): 2.3 min on 4 vCPUs (Intel Xeon).", "Together these used 19 vCPU-hours."]}}